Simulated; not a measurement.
{"formula": "C3H8N2S2", "space_group": "P2_1/c", "property": "orbital make-up of the electronic states", "method": {"name": "r²SCAN+rVV10, with Löwdin's projections of the states", "program": "our DFT code", "known_error": "In our tests on 61 crystals, our DFT code and VASP agreed within 0.05 eV on a centre and 1 point on a share nine times in ten, but another choice of orbitals often changes a share by 10 to 60% of itself, and typically moves a centre by 0.1 eV, or by 0.3 for an early metal's d and 0.7 for a metal's p."}, "notes": ["Our DFT code projects the states on free atoms' orbitals, made orthogonal by Löwdin's method, and our own script averages over energy, so counts and shares are approximate.", "A shell's centre is the mean energy of the middle 80% of its filled states, over all its element's atoms, and its marks are the means around their 10% and 90% points. Its count includes its share of the bonds, so a formally empty shell has one too.", "Energies are from the valence-band top, and states are counted down to −12 eV. A shell may have gaps between its marks, so its centre is a mean and needn't be a level. Weight in a distant band can pull a mark far out, and the centre too.", "The shares of the highest filled and the lowest empty state are means over any states that are degenerate with them. Those within 0.3 eV can differ, since a flatter band nearby can outweigh that state.", "The rest of the states lies in shells that aren't named, such as most elements' outer s, or in no orbital, as between the atoms.", "The remaining notes are on the crystal's structure and ground state.", "In a crystal of molecules, the gap in r²SCAN+rVV10 was typically 35 to 45% narrower than by G₀W₀ in our tests."], "caution": "Some of these results are doubtful; see the notes after them.", "values": {"filled_shells": {"C 2p": {"electrons_per_atom": 2.6, "centre_eV": -5.94, "lower_mark_eV": -9.6, "upper_mark_eV": -3.8}, "H 1s": {"electrons_per_atom": 0.6, "centre_eV": -6.84, "lower_mark_eV": -10.4, "upper_mark_eV": -3.9}, "N 2p": {"electrons_per_atom": 3.7, "centre_eV": -7.31, "lower_mark_eV": -10.2, "upper_mark_eV": -1.8}, "S 3p": {"electrons_per_atom": 4.5, "centre_eV": -1.5, "lower_mark_eV": -5.2, "upper_mark_eV": -0.1}}, "shares_within_0.3_eV_of_the_valence_band_top_percent": {"S 3p": 92, "N 2p": 3, "H 1s": 1, "C 2p": 1, "the rest": 2}, "shares_within_0.3_eV_of_the_conduction_band_bottom_percent": {"C 2p": 43, "S 3p": 22, "N 2p": 14, "H 1s": 7, "the rest": 14}, "shares_of_the_highest_filled_state_percent": {"S 3p": 93, "N 2p": 3, "C 2p": 1, "H 1s": 1, "the rest": 2}, "shares_of_the_lowest_empty_state_percent": {"C 2p": 42, "S 3p": 23, "N 2p": 12, "H 1s": 8, "the rest": 15}}, "structure": {"cell": {"a": 6.983, "b": 10.121, "c": 8.439, "beta": 91.81}, "sites": [["C", "4e", 0.1187, 0.1198, 0.3676], ["C", "4e", 0.1531, 0.6341, 0.3314], ["C", "4e", 0.3259, 0.1057, 0.3228], ["H", "4e", 0.0113, 0.215, 0.7451], ["H", "4e", 0.0579, 0.0229, 0.391], ["H", "4e", 0.1134, 0.1786, 0.4761], ["H", "4e", 0.2742, 0.0218, 0.0949], ["H", "4e", 0.3067, 0.5887, 0.7445], ["H", "4e", 0.3854, 0.1974, 0.2776], ["H", "4e", 0.4119, 0.076, 0.427], ["H", "4e", 0.4931, 0.5077, 0.6734], ["N", "4e", 0, 0.6845, 0.2532], ["N", "4e", 0.3488, 0.0021, 0.2005], ["S", "4e", 0.1944, 0.0335, 0.8289], ["S", "4e", 0.3006, 0.7405, 0.4343]], "relaxed_in": "r²SCAN+rVV10", "starting_structure": "a measured one from the Crystallography Open Database"}, "ground_state": {"method": "r²SCAN+rVV10", "program": "our DFT code", "energy_above_hull_meV_per_atom": 107, "magnetic_order": "none"}, "notes_on_the_results": {"notes": ["What a shell has below the lowest energy that is counted, as in the 2s bands of N, O and F, is left out, so its count can be short. That limit may run through a band here, so the marks and centres of H 1s and N 2p may depend on it."]}, "run_times": {"this_property": ["Our DFT code, r²SCAN+rVV10 single point with density of states (60 atoms, 36 k-points, 336-point k-mesh for the density of states): 77 s on 16 vCPUs (AMD EPYC)."]}}